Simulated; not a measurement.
{"formula": "Ag2MnSiSe4", "space_group": "Pmn2_1", "property": "effective masses", "method": {"name": "r²SCAN+rVV10 without spin–orbit coupling or phonons, as the bare bands' conductivity masses, averaged over each edge's carriers at 300 K", "program": "The DFT code and BoltzTraP2 26.3.1", "known_error": "We have no test on magnets, whose masses depend strongly on the functional."}, "notes": ["A carrier's mass is the harmonic mean over directions.", "The distance to the next band is the least at one k-point, among the states within 0.1 eV of the edge.", "The masses are averaged over magnetic domains.", "The moments are held in their order, which a real crystal may have lost at 300 K. Another order, even of nearly the same energy, can halve or double a heavy mass.", "The remaining notes are on the crystal's structure and ground state.", "Without a U, the gap in r²SCAN+rVV10 of a compound with moments on an open d shell can be several times too narrow.", "r²SCAN+rVV10 can choose the wrong magnetic order, or give one to a crystal that really has none."], "structure": {"cell": {"a": 7.882, "b": 7.256, "c": 6.802}, "sites": [["Ag", "4b", 0.2633, 0.1854, 0], ["Mn", "2a", 0, 0.6453, 0.0345], ["Si", "2a", 0, 0.3249, 0.524], ["Se", "2a", 0, 0.3326, 0.1891], ["Se", "2a", 0, 0.61, 0.6617], ["Se", "4b", 0.2364, 0.1645, 0.6206]], "relaxed_in": "r²SCAN+rVV10", "starting_structure": "a calculated one from the Materials Project"}, "values": {"electron_mass_mₑ": 0.25, "electron_masses_by_direction_mₑ": {"along c": 0.23, "along a": 0.24, "along b": 0.29}, "electron_density_of_states_mass_mₑ": 0.24, "effective_density_of_conduction_states_at_300_K_per_cm3": 2.9e+18, "distance_to_the_next_conduction_band_of_its_spin_eV": 0.45, "hole_mass_mₑ": 1.0, "hole_masses_by_direction_mₑ": {"along a": 0.46, "along b": 2.8, "along c": 2.8}, "hole_density_of_states_mass_mₑ": 2.1, "effective_density_of_valence_states_at_300_K_per_cm3": 7.5e+19, "distance_to_the_next_valence_band_of_its_spin_eV": 0.0}, "ground_state": {"method": "r²SCAN+rVV10", "program": "dft", "energy_above_hull_meV_per_atom": 25, "magnetic_order": "antiferromagnetic"}, "notes_on_the_results": {"notes": ["The magnetic cell is twice as large as the crystal's primitive cell. That folds the bands, so the next band can be the same one, brought from another wavevector."]}, "run_times": {"this_property": ["r²SCAN+rVV10 single point with band energies, 10 runs (32 atoms, 54 k-points, spin-polarised): from 45 s (bands at 1 k-point) to 5.9 min (bands at 170 k-points) on 16 vCPUs (AMD EPYC), summing to 41 min.", "BoltzTraP2, band interpolation and Boltzmann transport (32 atoms, 14 bands, 501 irreducible k-points): 11 s on 4 vCPUs (AMD EPYC).", "Together these used 11 vCPU-hours."]}}